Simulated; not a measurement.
{"formula": "Ta6Al7", "space_group": "R-3m", "property": "Bader charges", "method": {"name": "r²SCAN, with Bader's analysis of the density", "program": "our DFT code", "known_error": "In our tests on over 100 crystals, our DFT code's and VASP's mean charges of an element differed by 0.01 e in the median, and by about 0.3 e at most, in perchlorates, where our DFT code's match a calculation with all the electrons."}, "notes": ["Sites are numbered by element in the order of the structure's list, and are given only where an element's atoms differ by 0.05 e or more.", "A Bader charge is not an oxidation state: in a salt it's usually smaller, and in an alloy it also counts how the atoms share the space.", "Our own script averages the atoms' charges, and gives any maximum of the density on a bond between two like atoms of a non-metal or metalloid to those atoms.", "Electrons between the atoms, as in an electride, count as an atom's unless the density has a maximum there.", "The values leave out spin–orbit coupling."], "values": {"mean_charges_e": {"Ta": 0.15, "Al": -0.13}, "charges_of_unlike_sites_e": {"Ta1": 0.29, "Ta2": 0.24, "Ta3": -0.08, "Al1": -0.51, "Al2": -0.07}, "mean_basin_volumes_Å3": {"Ta": 18.5, "Al": 14.0}}, "structure": {"cell": {"a": 5.115, "c": 27.634}, "sites": [["Ta", "6c", 0, 0, 0.1658], ["Ta", "6c", 0, 0, 0.3519], ["Ta", "6c", 0, 0, 0.4539], ["Al", "3a", 0, 0, 0], ["Al", "18h", 0.1646, 0.8354, 0.7448]], "relaxed_in": "r²SCAN", "starting_structure": "a calculated one from the Open Quantum Materials Database"}, "ground_state": {"method": "r²SCAN", "program": "our DFT code", "energy_above_hull_meV_per_atom": 27, "magnetic_order": "none"}, "run_times": {"this_property": ["Our DFT code, r²SCAN single point with Bader charges (13 atoms, 500 k-points): 60 s on 4 vCPUs (AMD EPYC)."]}}